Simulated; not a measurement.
{"material": "amorphous Nb₀.₇Al₀.₃O₂.₂ on GaN", "family": "amorphous insulators on GaN and silicon carbide", "design": {"channel": "GaN", "host": "Nb", "guest": "Al", "share": 0.3, "nitrogen": 0}, "what": "one cell of amorphous Nb₀.₇Al₀.₃O₂.₂", "formula": "Al9Nb21O66", "method": "Quenched from the melt with the learned potential PET-MAD, which also gave the vibrations, and relaxed with its cell in r²SCAN (our DFT code). The gap with vibrations is from one snapshot, so its difference from the gap at rest is noisy. A gap is at Γ. It passes over one filled level for every 20 anions, and up to as many empty ones that are spread over fewer than ten atoms. The number of empty levels that are passed over is 1 in r²SCAN, 1 in HSE06, and in dielectric-dependent PBE0 1 at rest and 3 in the snapshot. So those four gaps may not all end on the same level. With 1 empty level passed over in each, and the same filled ones, the gaps would be 3.60, 4.65, 5.70 and 5.25 eV. Our DFT code is version 0.2.0, and VASP is version 6.6.1, in our patched build r10. PET-MAD gives forces in two ways, as the gradient of its energy and by a quicker direct prediction, which needn't agree with it. This cell was quenched with the gradient, and the glasses in the method's own check against measurements with the direct forces. The optical permittivity is from r²SCAN in VASP.", "check_against_measurements": {"summary": "Barriers for holes were compared with 18 photoemission values from three groups, mostly of simple oxides on GaN. A change of insulator within one group's values was 0.63 eV off, against 1.03 eV for predicting no change, but among the metal oxides alone it was hardly better than predicting no change. Barriers for electrons failed the same check (1.6 eV off, no better than no change), and oxynitrides, the interface's own dipole and the other properties are unchecked.", "properties": {"barrier for holes": {"bar": "missed, with an error in a change of 0.63 eV, where 0.5 was allowed and predicting no change gives 1.03", "least_change_taken_as_resolved": "0.65 eV"}}, "failed": {"barrier for electrons": "an error in a change of 1.63 eV, against a bar of 0.50 and 1.60 for predicting no change"}}, "known_limit": "Against 12 measured cases on GaN and SiC, ten of this method's conduction edges were within about 0.8 eV, as often high as low. MgO's was about 3 eV too low, and that of an oxide of Al and Ti 1.5 eV too high. So a change in the barrier for electrons between insulators was no better than predicting none.", "caveats": ["By our own rule, a cell is partly crystallised if its cations' strongest Bragg peak is over half a perfect crystal's. Glassy ones have 0.15 to 0.4 of it, and some lie between.", "The hybrid's gaps of these glasses can miss those of real films by about 2 eV either way. Silica's is 9.9 eV against a measured 8.9 (Afanas'ev and Stesmans, 2000), and MgO's barriers on GaN are 2.3 eV for holes and 0.1 for electrons, against a measured 1.2 and 2.8 (Supardan and colleagues, 2019)."], "quench_ps": 13.8, "partly_crystallised": false, "density_g_cm3": 3.536, "optical_permittivity_zz": 3.562, "gap_ev": {"r2scan": 3.596, "hse06": 4.646, "dielectric_dependent_pbe0": 5.697, "dielectric_dependent_pbe0_with_vibrations": 5.444}, "cations": {"Al": {"anions_around": 4.222, "median_bond_angstrom": 1.77}, "Nb": {"anions_around": 5.143, "median_bond_angstrom": 1.924}}, "largest_force_left_ev_angstrom": 0.046, "structure_from_learned_potential": {"lattice_angstrom": [[11.549, 0.0, 0.0], [0.0, 11.549, 0.0], [0.0, 0.0, 11.549]], "sites_fractional": [["O", 0.5084, 0.8993, 0.9434], ["Nb", 0.537, 0.0337, 0.5186], ["O", 0.5998, 0.2866, 0.8216], ["O", 0.5197, 0.6819, 0.7786], ["Nb", 0.4448, 0.2994, 0.7477], ["Nb", 0.5424, 0.5982, 0.3633], ["O", 0.2085, 0.2327, 0.1171], ["O", 0.8196, 0.1296, 0.275], ["O", 0.4925, 0.9066, 0.6026], ["O", 0.162, 0.4578, 0.2775], ["Nb", 0.9591, 0.4843, 0.7427], ["O", 0.3699, 0.2625, 0.8931], ["Nb", 0.3013, 0.2066, 0.5234], ["O", 0.4967, 0.6547, 0.5448], ["O", 0.1696, 0.1305, 0.5842], ["Al", 0.4693, 0.9875, 0.0651], ["Nb", 0.8286, 0.1019, 0.6521], ["O", 0.6826, 0.0862, 0.5709], ["Nb", 0.8519, 0.5456, 0.9895], ["O", 0.4407, 0.1422, 0.0752], ["O", 0.4433, 0.8863, 0.1779], ["Al", 0.1317, 0.1996, 0.249], ["O", 0.7616, 0.0976, 0.8012], ["O", 0.8639, 0.6916, 0.0628], ["O", 0.5806, 0.4623, 0.4511], ["O", 0.3393, 0.3703, 0.4921], ["O", 0.2602, 0.9706, 0.2874], ["O", 0.0687, 0.0673, 0.2166], ["O", 0.4954, 0.394, 0.0516], ["O", 0.8144, 0.275, 0.691], ["Al", 0.5662, 0.5194, 0.0749], ["O", 0.7014, 0.51, 0.0042], ["O", 0.779, 0.2069, 0.0028], ["O", 0.5112, 0.6528, 0.0277], ["O", 0.0045, 0.2842, 0.2751], ["O", 0.1735, 0.1475, 0.8747], ["O", 0.7355, 0.3075, 0.4595], ["O", 0.3026, 0.9965, 0.003], ["O", 0.4588, 0.452, 0.7129], ["Nb", 0.7572, 0.2607, 0.8434], ["Al", 0.5405, 0.576, 0.6689], ["Al", 0.9727, 0.8745, 0.5255], ["O", 0.8629, 0.7987, 0.4523], ["O", 0.0623, 0.3533, 0.7346], ["O", 0.948, 0.8337, 0.2305], ["Nb", 0.8392, 0.7354, 0.3125], ["O", 0.2186, 0.2394, 0.3708], ["Nb", 0.7396, 0.4731, 0.4992], ["Nb", 0.286, 0.1653, 0.9952], ["O", 0.5928, 0.5494, 0.2219], ["O", 0.5066, 0.7599, 0.3314], ["O", 0.1486, 0.8683, 0.8229], ["O", 0.3046, 0.7381, 0.6798], ["O", 0.8965, 0.4972, 0.6007], ["O", 0.4104, 0.3173, 0.2548], ["Nb", 0.7392, 0.1118, 0.1317], ["Al", 0.411, 0.7766, 0.5761], ["O", 0.6169, 0.9965, 0.1357], ["O", 0.8861, 0.4235, 0.3758], ["O", 0.9197, 0.8472, 0.8818], ["Al", 0.5838, 0.8826, 0.2527], ["O", 0.3824, 0.5532, 0.3362], ["O", 0.8691, 0.3951, 0.8722], ["O", 0.635, 0.2262, 0.1811], ["O", 0.0654, 0.7834, 0.6011], ["O", 0.5815, 0.9759, 0.3782], ["Al", 0.2089, 0.8787, 0.9623], ["O", 0.8891, 0.6032, 0.8432], ["O", 0.8395, 0.9844, 0.0696], ["O", 0.2831, 0.2755, 0.6881], ["O", 0.8906, 0.9609, 0.6147], ["O", 0.712, 0.8003, 0.2421], ["O", 0.3907, 0.0916, 0.4546], ["Nb", 0.3118, 0.4047, 0.3379], ["O", 0.9572, 0.6129, 0.2908], ["Nb", 0.0956, 0.9161, 0.2592], ["O", 0.6804, 0.5207, 0.6419], ["Nb", 0.3329, 0.829, 0.302], ["O", 0.7324, 0.6103, 0.401], ["O", 0.0916, 0.8789, 0.0608], ["O", 0.4702, 0.193, 0.6226], ["O", 0.9837, 0.1269, 0.7362], ["Nb", 0.4612, 0.7489, 0.9141], ["Nb", 0.9996, 0.4628, 0.2565], ["Nb", 0.1518, 0.7424, 0.7244], ["Nb", 0.9242, 0.8528, 0.0302], ["O", 0.3023, 0.7578, 0.9441], ["Al", 0.5006, 0.2743, 0.1373], ["O", 0.3231, 0.8151, 0.4597], ["O", 0.0582, 0.9268, 0.4124], ["O", 0.9226, 0.1713, 0.5046], ["O", 0.9521, 0.4638, 0.1009], ["Nb", 0.8654, 0.2461, 0.3821], ["O", 0.198, 0.7647, 0.2486], ["Nb", 0.1195, 0.2014, 0.7299], ["O", 0.0919, 0.5889, 0.7523]]}, "structure_after_r2scan": {"lattice_angstrom": [[11.639, -0.104, 0.194], [-0.104, 11.279, -0.225], [0.194, -0.225, 11.634]], "sites_fractional": [["O", 0.5111, 0.9007, 0.944], ["Nb", 0.5466, 0.0404, 0.5287], ["O", 0.6114, 0.3124, 0.8324], ["O", 0.5123, 0.6837, 0.7741], ["Nb", 0.4602, 0.291, 0.7486], ["Nb", 0.5446, 0.602, 0.3651], ["O", 0.2099, 0.2432, 0.1124], ["O", 0.8112, 0.1282, 0.2796], ["O", 0.49, 0.9091, 0.6001], ["O", 0.1558, 0.4653, 0.2809], ["Nb", 0.9457, 0.4604, 0.7311], ["O", 0.3815, 0.2494, 0.8907], ["Nb", 0.2745, 0.2073, 0.5118], ["O", 0.4952, 0.6555, 0.5418], ["O", 0.1483, 0.1267, 0.5817], ["Al", 0.4649, 0.9853, 0.0688], ["Nb", 0.8394, 0.1147, 0.6427], ["O", 0.7062, 0.0678, 0.5582], ["Nb", 0.8569, 0.5377, 0.984], ["O", 0.437, 0.141, 0.0828], ["O", 0.4419, 0.8805, 0.1781], ["Al", 0.1265, 0.2049, 0.2374], ["O", 0.7502, 0.1089, 0.7856], ["O", 0.8666, 0.6914, 0.0551], ["O", 0.5813, 0.4605, 0.4451], ["O", 0.3079, 0.379, 0.4965], ["O", 0.2637, 0.9726, 0.2952], ["O", 0.0769, 0.0631, 0.2064], ["O", 0.4903, 0.3906, 0.0605], ["O", 0.8361, 0.2947, 0.7], ["Al", 0.571, 0.5153, 0.0752], ["O", 0.7104, 0.493, 0.0128], ["O", 0.7683, 0.2055, 0.0053], ["O", 0.5259, 0.6481, 0.0212], ["O", 0.9991, 0.2868, 0.2682], ["O", 0.178, 0.1429, 0.8786], ["O", 0.7363, 0.3058, 0.4717], ["O", 0.3015, 0.9903, 0.0049], ["O", 0.4634, 0.4438, 0.7014], ["Nb", 0.7584, 0.2626, 0.853], ["Al", 0.5356, 0.5764, 0.6622], ["Al", 0.9799, 0.8765, 0.5244], ["O", 0.8598, 0.8133, 0.4556], ["O", 0.0762, 0.3503, 0.7251], ["O", 0.9454, 0.8414, 0.2317], ["Nb", 0.8338, 0.7471, 0.3161], ["O", 0.206, 0.2366, 0.3616], ["Nb", 0.7366, 0.4794, 0.4943], ["Nb", 0.2889, 0.1624, 0.9942], ["O", 0.591, 0.5524, 0.221], ["O", 0.5046, 0.7654, 0.3354], ["O", 0.1515, 0.8483, 0.8268], ["O", 0.2981, 0.723, 0.6699], ["O", 0.8932, 0.4867, 0.5886], ["O", 0.4045, 0.3192, 0.2672], ["Nb", 0.7326, 0.113, 0.1365], ["Al", 0.405, 0.7768, 0.5725], ["O", 0.6119, 0.9971, 0.1372], ["O", 0.8683, 0.4267, 0.3593], ["O", 0.9218, 0.8503, 0.883], ["Al", 0.5788, 0.8873, 0.2554], ["O", 0.3809, 0.5594, 0.3424], ["O", 0.8888, 0.3819, 0.8861], ["O", 0.631, 0.2321, 0.1904], ["O", 0.0639, 0.7798, 0.5954], ["O", 0.5699, 0.9907, 0.3774], ["Al", 0.2112, 0.8658, 0.9624], ["O", 0.8743, 0.5861, 0.8309], ["O", 0.839, 0.9886, 0.075], ["O", 0.3035, 0.2472, 0.6782], ["O", 0.9123, 0.9752, 0.6189], ["O", 0.7104, 0.811, 0.2471], ["O", 0.3974, 0.1144, 0.4812], ["Nb", 0.301, 0.4138, 0.342], ["O", 0.9497, 0.6206, 0.2912], ["Nb", 0.0999, 0.9118, 0.2554], ["O", 0.6796, 0.5351, 0.6359], ["Nb", 0.3314, 0.8281, 0.3049], ["O", 0.7258, 0.6217, 0.4002], ["O", 0.0921, 0.8677, 0.0604], ["O", 0.5238, 0.1797, 0.6486], ["O", 0.98, 0.1344, 0.7556], ["Nb", 0.4659, 0.7445, 0.9177], ["Nb", 0.9962, 0.469, 0.2511], ["Nb", 0.1448, 0.7286, 0.7141], ["Nb", 0.9258, 0.8548, 0.0298], ["O", 0.3089, 0.7479, 0.9516], ["Al", 0.4964, 0.2748, 0.1489], ["O", 0.3173, 0.8143, 0.4614], ["O", 0.0619, 0.9274, 0.4086], ["O", 0.9294, 0.1834, 0.5015], ["O", 0.9612, 0.4693, 0.0969], ["Nb", 0.8629, 0.2492, 0.3813], ["O", 0.1982, 0.7622, 0.2439], ["Nb", 0.1211, 0.1947, 0.7364], ["O", 0.0779, 0.5783, 0.741]]}, "run_times": ["r²SCAN and HSE06 on the channel's crystal in our DFT code (4 atoms): 11 s on 16 vCPUs (Intel Xeon).", "melt and quench of the insulator on the channel with PET-MAD, 10 runs (286 atoms): 745 to 2,671 s each on 16 vCPUs (AMD EPYC, Intel Xeon).", "r²SCAN relaxation of the stack in our DFT code, 10 runs (376 atoms): 476 to 778 s each on 16 vCPUs (AMD EPYC, Intel Xeon).", "melt, quench and vibrations of the glass with PET-MAD, on its energy's gradient, 6 runs (96 atoms): 3,819 to 3,945 s each on 4 vCPUs (AMD EPYC).", "r²SCAN relaxation of the glass in our DFT code, 6 runs (96 atoms): 129 to 460 s each on 16 vCPUs (AMD EPYC, Intel Xeon).", "levels of the glass in our DFT code, once with HSE06 and twice with dielectric-dependent PBE0, 6 runs (96 atoms): 182 to 456 s each on 16 vCPUs (AMD EPYC, Intel Xeon)."]}